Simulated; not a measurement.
{"formula": "NaGaCl4", "space_group": "P2_12_12_1", "property": "Raman spectrum", "method": {"name": "harmonic modes at Γ, from force constants by displacements in r²SCAN+rVV10, and Born charges and Raman tensors by perturbation theory in r²SCAN, with Placzek's formula for a powder's areas at 532 nm and 300 K, off resonance", "program": "The DFT code, with our own scripts for the modes, their symmetries and their areas", "known_error": "In our tests on 40 insulators, half of 110 measured Raman lines were met within 1.4%, and nine in ten within 7%; the line of largest area was the one that is measured strongest in 8 of 10 crystals (whose spectra we took from memory), and no efficiency was set against a measured one."}, "notes": ["Strongest means of largest area. Widths aren't calculated, and a narrow line may stand taller.", "Only a few kinds of bond are examined in naming a mode's motion, so it may also stretch others.", "Polar modes are given at their transverse frequencies, with only the Raman area that is scattered within about 15 cm⁻¹ of those. Their longitudinal and oblique waves scatter at other frequencies, and are left out of the lines, the total and the shares.", "Stability away from Γ wasn't calculated.", "The remaining notes are on the crystal's structure and ground state.", "The gap of a halide in r²SCAN+rVV10 is typically 25 to 35% too narrow, by our tests."], "structure": {"cell": {"a": 6.125, "b": 9.675, "c": 10.06}, "sites": [["Na", "4a", 0.0594, 0.0373, 0.3684], ["Ga", "4a", 0.0339, 0.7369, 0.7128], ["Cl", "4a", 0.1371, 0.5586, 0.5966], ["Cl", "4a", 0.1722, 0.7293, 0.913], ["Cl", "4a", 0.1751, 0.9246, 0.6245], ["Cl", "4a", 0.1769, 0.7568, 0.2844]], "relaxed_in": "r²SCAN+rVV10", "starting_structure": "a calculated one from the Materials Project"}, "values": {"lines_allowed_by_symmetry": 69, "strongest_line_cm-1": 337, "strongest_line_percent_of_area": 40, "strongest_line_efficiency_1e-9_per_cm_per_sr": 150, "total_efficiency_1e-9_per_cm_per_sr": 360, "lines": [{"frequency_cm-1": 33, "symmetry": "A", "area_percent_of_strongest": null, "kinetic_energy_and_motion": "Cl 55%, Ga 26%, Na 19%; shifts GaCl₄ groups"}, {"frequency_cm-1": 45, "symmetry": "B2", "area_percent_of_strongest": null, "kinetic_energy_and_motion": "Cl 66%, Ga 33%; shifts GaCl₄ groups"}, {"frequency_cm-1": 49, "symmetry": "B1", "area_percent_of_strongest": null, "kinetic_energy_and_motion": "Cl 52%, Ga 33%; shifts GaCl₄ groups"}, {"frequency_cm-1": 52, "symmetry": "A", "area_percent_of_strongest": "<1", "kinetic_energy_and_motion": "Cl 63%, Na 22%"}, {"frequency_cm-1": 54, "symmetry": "A", "area_percent_of_strongest": "<1", "kinetic_energy_and_motion": "Cl 63%, Ga 31%; shifts GaCl₄ groups"}, {"frequency_cm-1": 59, "symmetry": "B3", "area_percent_of_strongest": 2, "kinetic_energy_and_motion": "Cl 78%, Ga 18%"}, {"frequency_cm-1": 65, "symmetry": "A", "area_percent_of_strongest": 1, "kinetic_energy_and_motion": "Cl 89%; turns GaCl₄ groups"}, {"frequency_cm-1": 65, "symmetry": "B3", "area_percent_of_strongest": "<1", "kinetic_energy_and_motion": "Ga 46%, Cl 42%; shifts GaCl₄ groups"}, {"frequency_cm-1": 67, "symmetry": "B2", "area_percent_of_strongest": "<1", "kinetic_energy_and_motion": "Cl 70%, Ga 24%; shifts GaCl₄ groups"}, {"frequency_cm-1": 67, "symmetry": "B1", "area_percent_of_strongest": "<1", "kinetic_energy_and_motion": "Na 49%, Cl 47%"}, {"frequency_cm-1": 69, "symmetry": "A", "area_percent_of_strongest": 2, "kinetic_energy_and_motion": "Cl 61%, Ga 29%"}, {"frequency_cm-1": 74, "symmetry": "B2", "area_percent_of_strongest": 1, "kinetic_energy_and_motion": "Cl 57%, Na 38%"}, {"frequency_cm-1": 76, "symmetry": "B3", "area_percent_of_strongest": "<1", "kinetic_energy_and_motion": "Cl 76%, Ga 23%"}, {"frequency_cm-1": 77, "symmetry": "B2", "area_percent_of_strongest": "<1", "kinetic_energy_and_motion": "Cl 69%, Na 18%"}, {"frequency_cm-1": 78, "symmetry": "B1", "area_percent_of_strongest": "<1", "kinetic_energy_and_motion": "Cl 53%, Ga 45%; shifts GaCl₄ groups"}, {"frequency_cm-1": 82, "symmetry": "A", "area_percent_of_strongest": 2, "kinetic_energy_and_motion": "Cl 75%; turns GaCl₄ groups"}, {"frequency_cm-1": 89, "symmetry": "B1", "area_percent_of_strongest": "<1", "kinetic_energy_and_motion": "Cl 94%; turns GaCl₄ groups"}, {"frequency_cm-1": 89, "symmetry": "B3", "area_percent_of_strongest": 3, "kinetic_energy_and_motion": "Na 60%, Cl 39%"}, {"frequency_cm-1": 89, "symmetry": "B2", "area_percent_of_strongest": "<1", "kinetic_energy_and_motion": "Cl 87%; turns GaCl₄ groups"}, {"frequency_cm-1": 92, "symmetry": "B3", "area_percent_of_strongest": "<1", "kinetic_energy_and_motion": "Cl 92%; turns GaCl₄ groups"}, {"frequency_cm-1": 95, "symmetry": "A", "area_percent_of_strongest": "<1", "kinetic_energy_and_motion": "Na 67%, Cl 22%"}, {"frequency_cm-1": 98, "symmetry": "B1", "area_percent_of_strongest": 1, "kinetic_energy_and_motion": "Cl 55%, Na 41%"}, {"frequency_cm-1": 101, "symmetry": "B2", "area_percent_of_strongest": 1, "kinetic_energy_and_motion": "Cl 56%, Na 30%"}, {"frequency_cm-1": 105, "symmetry": "B1", "area_percent_of_strongest": "<1", "kinetic_energy_and_motion": "Cl 62%, Na 35%"}, {"frequency_cm-1": 108, "symmetry": "A", "area_percent_of_strongest": 2, "kinetic_energy_and_motion": "Cl 59%, Na 31%"}, {"frequency_cm-1": 108, "symmetry": "B3", "area_percent_of_strongest": "<1", "kinetic_energy_and_motion": "Cl 75%, Na 18%"}, {"frequency_cm-1": 110, "symmetry": "B2", "area_percent_of_strongest": "<1", "kinetic_energy_and_motion": "Na 77%, Cl 20%"}, {"frequency_cm-1": 112, "symmetry": "B3", "area_percent_of_strongest": "<1", "kinetic_energy_and_motion": "Cl 86%; bends GaCl₄ groups"}, {"frequency_cm-1": 114, "symmetry": "B1", "area_percent_of_strongest": "<1", "kinetic_energy_and_motion": "Cl 56%, Na 29%, Ga 15%"}, {"frequency_cm-1": 122, "symmetry": "A", "area_percent_of_strongest": 7, "kinetic_energy_and_motion": "Cl 80%, Na 20%; bends GaCl₄ groups"}, {"frequency_cm-1": 123, "symmetry": "B3", "area_percent_of_strongest": "<1", "kinetic_energy_and_motion": "Na 70%, Cl 27%"}, {"frequency_cm-1": 124, "symmetry": "B1", "area_percent_of_strongest": 2, "kinetic_energy_and_motion": "Cl 85%, Na 15%; bends GaCl₄ groups"}, {"frequency_cm-1": 129, "symmetry": "A", "area_percent_of_strongest": 4, "kinetic_energy_and_motion": "Cl 58%, Na 23%, Ga 19%; bends GaCl₄ groups"}, {"frequency_cm-1": 130, "symmetry": "B2", "area_percent_of_strongest": 18, "kinetic_energy_and_motion": "Cl 91%; bends GaCl₄ groups"}, {"frequency_cm-1": 137, "symmetry": "B2", "area_percent_of_strongest": 4, "kinetic_energy_and_motion": "Cl 50%, Na 30%, Ga 21%; bends GaCl₄ groups"}, {"frequency_cm-1": 137, "symmetry": "B3", "area_percent_of_strongest": 2, "kinetic_energy_and_motion": "Cl 90%; bends GaCl₄ groups"}, {"frequency_cm-1": 138, "symmetry": "B1", "area_percent_of_strongest": 3, "kinetic_energy_and_motion": "Cl 88%; bends GaCl₄ groups"}, {"frequency_cm-1": 150, "symmetry": "B3", "area_percent_of_strongest": 2, "kinetic_energy_and_motion": "Cl 73%, Ga 23%; bends GaCl₄ groups"}, {"frequency_cm-1": 151, "symmetry": "A", "area_percent_of_strongest": 9, "kinetic_energy_and_motion": "Cl 73%, Na 16%; bends GaCl₄ groups"}, {"frequency_cm-1": 151, "symmetry": "B2", "area_percent_of_strongest": 1, "kinetic_energy_and_motion": "Cl 79%, Ga 18%; bends GaCl₄ groups"}, {"frequency_cm-1": 155, "symmetry": "B1", "area_percent_of_strongest": 2, "kinetic_energy_and_motion": "Cl 81%; bends GaCl₄ groups"}, {"frequency_cm-1": 158, "symmetry": "B2", "area_percent_of_strongest": 1, "kinetic_energy_and_motion": "Cl 78%, Na 19%; bends GaCl₄ groups"}, {"frequency_cm-1": 158, "symmetry": "A", "area_percent_of_strongest": 13, "kinetic_energy_and_motion": "Cl 81%; bends GaCl₄ groups"}, {"frequency_cm-1": 159, "symmetry": "B1", "area_percent_of_strongest": "<1", "kinetic_energy_and_motion": "Cl 79%, Ga 16%; bends GaCl₄ groups"}, {"frequency_cm-1": 163, "symmetry": "B3", "area_percent_of_strongest": "<1", "kinetic_energy_and_motion": "Cl 74%, Na 18%; bends GaCl₄ groups"}, {"frequency_cm-1": 164, "symmetry": "B1", "area_percent_of_strongest": "<1", "kinetic_energy_and_motion": "Na 57%, Cl 36%"}, {"frequency_cm-1": 171, "symmetry": "B3", "area_percent_of_strongest": 3, "kinetic_energy_and_motion": "Cl 46%, Na 45%"}, {"frequency_cm-1": 176, "symmetry": "A", "area_percent_of_strongest": 5, "kinetic_energy_and_motion": "Cl 74%; bends GaCl₄ groups"}, {"frequency_cm-1": 178, "symmetry": "B2", "area_percent_of_strongest": "<1", "kinetic_energy_and_motion": "Cl 76%, Ga 16%; bends GaCl₄ groups"}, {"frequency_cm-1": 183, "symmetry": "B2", "area_percent_of_strongest": 2, "kinetic_energy_and_motion": "Na 50%, Cl 45%"}, {"frequency_cm-1": 183, "symmetry": "A", "area_percent_of_strongest": 3, "kinetic_energy_and_motion": "Cl 51%, Na 43%"}, {"frequency_cm-1": 191, "symmetry": "B1", "area_percent_of_strongest": "<1", "kinetic_energy_and_motion": "Cl 65%, Na 26%; bends GaCl₄ groups"}, {"frequency_cm-1": 194, "symmetry": "B3", "area_percent_of_strongest": 2, "kinetic_energy_and_motion": "Cl 57%, Na 34%; bends GaCl₄ groups"}, {"frequency_cm-1": 336, "symmetry": "B2", "area_percent_of_strongest": "<1", "kinetic_energy_and_motion": "Cl 99%; stretches Ga–Cl symmetrically"}, {"frequency_cm-1": 337, "symmetry": "A", "area_percent_of_strongest": 100, "kinetic_energy_and_motion": "Cl 97%; stretches Ga–Cl"}, {"frequency_cm-1": 338, "symmetry": "B3", "area_percent_of_strongest": "<1", "kinetic_energy_and_motion": "Cl 98%; stretches Ga–Cl symmetrically"}, {"frequency_cm-1": 339, "symmetry": "B1", "area_percent_of_strongest": "<1", "kinetic_energy_and_motion": "Cl 99%; stretches Ga–Cl symmetrically"}, {"frequency_cm-1": 355, "symmetry": "B2", "area_percent_of_strongest": 2, "kinetic_energy_and_motion": "Cl 68%, Ga 32%; stretches Ga–Cl antisymmetrically"}, {"frequency_cm-1": 356, "symmetry": "A", "area_percent_of_strongest": 11, "kinetic_energy_and_motion": "Cl 68%, Ga 32%; stretches Ga–Cl antisymmetrically"}, {"frequency_cm-1": 359, "symmetry": "B1", "area_percent_of_strongest": "<1", "kinetic_energy_and_motion": "Cl 64%, Ga 36%; stretches Ga–Cl antisymmetrically"}, {"frequency_cm-1": 365, "symmetry": "B3", "area_percent_of_strongest": 3, "kinetic_energy_and_motion": "Cl 63%, Ga 37%; stretches Ga–Cl antisymmetrically"}, {"frequency_cm-1": 367, "symmetry": "A", "area_percent_of_strongest": 12, "kinetic_energy_and_motion": "Cl 67%, Ga 33%; stretches Ga–Cl antisymmetrically"}, {"frequency_cm-1": 369, "symmetry": "B3", "area_percent_of_strongest": "<1", "kinetic_energy_and_motion": "Cl 64%, Ga 35%; stretches Ga–Cl antisymmetrically"}, {"frequency_cm-1": 369, "symmetry": "B2", "area_percent_of_strongest": "<1", "kinetic_energy_and_motion": "Cl 64%, Ga 36%; stretches Ga–Cl antisymmetrically"}, {"frequency_cm-1": 373, "symmetry": "B1", "area_percent_of_strongest": "<1", "kinetic_energy_and_motion": "Cl 63%, Ga 37%; stretches Ga–Cl antisymmetrically"}, {"frequency_cm-1": 377, "symmetry": "A", "area_percent_of_strongest": 5, "kinetic_energy_and_motion": "Cl 62%, Ga 37%; stretches Ga–Cl antisymmetrically"}, {"frequency_cm-1": 380, "symmetry": "B2", "area_percent_of_strongest": "<1", "kinetic_energy_and_motion": "Cl 64%, Ga 36%; stretches Ga–Cl antisymmetrically"}, {"frequency_cm-1": 385, "symmetry": "B1", "area_percent_of_strongest": 1, "kinetic_energy_and_motion": "Cl 61%, Ga 39%; stretches Ga–Cl antisymmetrically"}, {"frequency_cm-1": 395, "symmetry": "B3", "area_percent_of_strongest": 2, "kinetic_energy_and_motion": "Cl 61%, Ga 38%; stretches Ga–Cl antisymmetrically"}], "optical_modes_by_where_symmetry_allows_them": {"Raman": "18A", "Raman and infrared": "17B1 + 17B2 + 17B3"}, "mean_electronic_permittivity": 2.69}, "ground_state": {"method": "r²SCAN+rVV10", "program": "dft", "energy_above_hull_meV_per_atom": 0, "magnetic_order": "none"}, "notes_on_the_results": {"notes": ["Its lines under 50 cm⁻¹ aren't counted among the strongest, in the shares or in the efficiencies. They lie close to the laser's own line, and their areas go nearly as the inverse square of an unsure frequency. As calculated, and in percent of the strongest line above 50 cm⁻¹, those areas are 4 at 33, under 1 at 45 and under 1 at 49 cm⁻¹.", "In the vibration at 337 cm⁻¹, with the largest move of an atom taken as 0.1 Å, the first-order changes of length include +0.04 to +0.11 Å for Ga–Cl (2.18 to 2.20 Å long, and changing most at 2.20) and −0.06 to +0.01 Å for Na–Cl (2.77 to 3.21 Å long, and changing most at 2.89).", "For the three strongest lines above 50 cm⁻¹, the sites with at least 15% of the kinetic energy are: Cl3 (40%) and Cl4 (31%) in the A line at 337 cm⁻¹; Cl2 (32%), Cl1 (23%) and Cl4 (22%) in the B2 line at 130 cm⁻¹; Cl1 (29%), Cl3 (28%) and Cl4 (17%) in the A line at 158 cm⁻¹. An element's sites are numbered in the structure's order."]}, "run_times": {"this_property": ["r²SCAN+rVV10 finite-difference Γ-point phonons with their ground state (24 atoms, 16 k-points): 2.6 min on 16 vCPUs (AMD EPYC).", "r²SCAN DFPT permittivity and Born charges with their ground state (24 atoms, 16 k-points, further k-points of its own for the field's response): 18 s on 16 vCPUs (AMD EPYC).", "r²SCAN DFPT Raman tensors and χ⁽²⁾ with their ground state (24 atoms, 12 k-points, further k-points of its own for the field's response): 1.8 min on 16 vCPUs (Intel Xeon).", "Together these used 75 vCPU-minutes."]}}